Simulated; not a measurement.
{"formula": "MgPt2Cu", "space_group": "I4/mmm", "property": "relaxed structure and formation energy", "method": {"name": "r²SCAN", "program": "our DFT code", "known_error": "On alloys and other crystals with few anions or none in our tests, it missed measured formation enthalpies by 0.05 eV per atom and volumes by 1.5% on average. Its competing phases and elements may have used any of our builds. Put on one zero, their energies agreed within 0.13 meV per atom in nine of ten, but about one magnetic run in fifty ended in another state."}, "notes": ["A learned potential took the relaxation's first steps, and DFT finished it. No distortion of lower symmetry was looked for, except any that an order of spins or orbitals brings, so the crystal may be unstable against one.", "The values with spin–orbit coupling rest on a further run, with no atom moved. All the others leave it out. In our tests on six compounds, our DFT code and VASP differed by 0.01 eV per atom on average in the coupling's effect on the formation energy.", "The hull is built from a list of measured and predicted phases of these elements, in the same method. Most of those were relaxed by a learned potential and then loosely by DFT, which in a few left the potential's cell as it was.", "In our tests the cohesive energies of 22 transition metals missed by 0.4 eV per atom on average, and a compound carries its elements' errors in proportion.", "The states at the Fermi level are averaged over about 0.1 eV.", "The formation energy is relative to hcp Mg, fcc Pt and fcc Cu."], "caution": "Some of these results are doubtful; see the notes after them.", "structure": {"cell": {"a": 3.972, "c": 7.312}, "sites": [["Mg", "2a", 0, 0, 0], ["Pt", "4d", 0, 0.5, 0.25], ["Cu", "2b", 0, 0, 0.5]], "relaxed_in": "r²SCAN", "before_relaxation": {"source": "a calculated one from the Alexandria database", "space_group": "I4/mmm", "cell": {"a": 4.003, "c": 7.427}, "sites": [["Mg", "2a", 0, 0, 0], ["Pt", "4d", 0, 0.5, 0.25], ["Cu", "2b", 0, 0, 0.5]]}}, "values": {"formation_energy_eV_per_atom": -0.554, "energy_above_hull_meV_per_atom": 22, "cohesive_energy_eV_per_atom": 4.8, "band_gap_eV": 0.0, "states_at_fermi_level_per_eV_per_atom": 0.34, "unenhanced_sommerfeld_coefficient_mJ_per_K2_per_mol_of_atoms": 0.79, "density_g_per_cm3": 13.76, "volume_Å3_per_atom": 14.42, "magnetic_order": "none", "formation_energy_with_spin_orbit_eV_per_atom": -0.525, "band_gap_with_spin_orbit_eV": 0.0, "states_at_fermi_level_with_spin_orbit_per_eV_per_atom": 0.35, "dimensions_of_bonding": 3, "is_polar": false, "nearest_neighbours_Å": {"Mg–Pt": 2.7, "Pt–Cu": 2.7}, "neighbours": {"Mg": "8 Pt at 2.70 Å and 4 Cu at 2.81 Å [cuboctahedron]", "Pt": "4 Mg at 2.70 Å, 4 Cu at 2.70 Å and 4 Pt at 2.81 Å [cuboctahedron]", "Cu": "8 Pt at 2.70 Å and 4 Mg at 2.81 Å [cuboctahedron]"}, "shortest_distances_of_other_pairs_Å": {"Mg–Mg": 3.97, "Cu–Cu": 3.97}, "lowest_mixture_of_other_formulas": [{"formula": "Mg2Pt3Cu", "space_group": "Cmmm", "share_of_atoms": 0.5, "formation_energy_eV_per_atom": -0.694, "structure_is_by_analogy": true}, {"formula": "Mg2Pt5Cu", "space_group": "I4/mmm", "share_of_atoms": 0.333, "formation_energy_eV_per_atom": -0.605, "structure_is_by_analogy": true}, {"formula": "PtCu3", "space_group": "Pm-3m", "share_of_atoms": 0.167, "formation_energy_eV_per_atom": -0.158, "structure_is_from": "the Materials Project"}], "energy_above_that_mixture_meV_per_atom": 21}, "notes_on_the_results": {"notes": ["The crystal lies 22 meV per atom above another structure of this formula, one from OQMD in space group P4/mmm. That structure has a formation energy of −0.576 eV per atom and 14.3 Å³ per atom, and is listed with 4 atoms in its primitive cell. On its own mesh of k-points, that structure's gap is zero in r²SCAN.", "No lower state came from starting with parallel spins."]}, "run_times": {"relaxation_and_ground_state": ["The learned potential PET-MAD, first guess at the structure, which DFT may not use (4 atoms): 19 s on 4 vCPUs (Intel Xeon).", "Our DFT code, r²SCAN single point, 4 runs (4 atoms): from 8 s (600 k-points, light settings) to 13 s (600 k-points, spin-polarised, light settings) on 4 vCPUs (Intel Xeon), summing to 41 s.", "Our DFT code, r²SCAN relaxation (4 atoms, 9×9×9 k-mesh, 7 steps): 21 s on 4 vCPUs (Intel Xeon).", "Our DFT code, r²SCAN relaxation (4 atoms, 3,456 k-points, 7 steps): 21 s on 16 vCPUs (Intel Xeon).", "Our DFT code, r²SCAN single point with band energies (4 atoms, 800 k-points, bands at 301 k-points): 21 s on 4 vCPUs (Intel Xeon).", "Our DFT code, r²SCAN single point with density of states (4 atoms, 15×15×15 k-mesh): 23 s on 4 vCPUs (Intel Xeon).", "Our DFT code, r²SCAN+SOC single point with density of states (4 atoms, 15×15×15 k-mesh): 27 s on 16 vCPUs (Intel Xeon).", "Together these used 21 vCPU-minutes."]}}